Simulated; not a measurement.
{"series": "Core levels of wurtzite ZnO(10-10)", "what_changes": "how the surface is ended", "about": "These values are gathered from the members' own records, and the series may have further members that aren't given here. A pair of members is compared in the methods that have both. The methods disagree on it if two put it in opposite orders, each by more than any stated margin, and it's otherwise too close to tell if one is within that margin. Signs are counted likewise. A percentage is null where the mean size is within the margin. Agreement between methods doesn't show that they're right.", "quantities": [{"quantity": "shift from the substrate's own line, of a top atom of the substrate's anion, in eV", "methods_and_checks": ["Plane-wave PAW DFT in VASP 6.6.1, as the difference of total energies with and without a core hole, corrected on a surface for the hole's periodic images. Each functional takes the same structure, which r²SCAN+rVV10 in our DFT code relaxed, mostly from a learned potential's proposal. Each element's binding energies are tied to one measured line, so the functionals' agreement on their size shows little, and it's their changes between members that test them. The runs have a frozen core, and on our test molecules r²SCAN's 2p shifts of Al, Si, P and S were on average 6 to 7% larger than all-electron PySCF's, by up to 0.6 eV, and some metals' were off by as large a share or more. A small shift whose initial- and final-state parts nearly cancel can be off by a larger one. A member with unlike atoms of an element gives the sort that its note names. Unless the quantity names an element, that atom can be of another element from one member to the next, as the one that binds comes first. Outside metals each face has its own zero, its vacuum level, so a change of binding energy between faces includes that of their potentials, and spectra wouldn't show it as it stands. Members can differ in their site and coverage, and their own records have the known errors."], "members": [{"member": "bare wurtzite ZnO(10-10)", "note": "1s of O bonded to 3 Zn", "r²SCAN": -0.73, "HSE06": -0.74, "PBEsol": -0.68}, {"member": "fluorinated wurtzite ZnO(10-10), with 11.9 F per nm²", "note": "1s of O bonded to 3 Zn; its sort is unchecked against measurements", "r²SCAN": -0.64, "HSE06": -0.7, "PBEsol": -0.6}, {"member": "hydroxylated wurtzite ZnO(10-10), with 3.0 terminal OH, 3.0 bridging OH and 3.0 H₂O per nm²", "note": "1s of O bonded to H and Zn", "r²SCAN": 1.22, "HSE06": 1.22, "PBEsol": 1.14}], "agreement": {"margin": 0.1, "all methods": {"on_each_member's_sign": {"agree": 3, "disagree": 0}, "on_each_pair's_order": {"agree": 2, "disagree": 0, "too_close_to_tell": 1}}, "HSE06 against r²SCAN": {"on_each_member's_sign": {"agree": 3, "disagree": 0}, "on_each_pair's_order": {"agree": 2, "disagree": 0, "too_close_to_tell": 1}, "mean_difference": -0.0233, "mean_absolute_difference_as_percent_of_the_mean_size": 2.7, "mean_absolute_difference_in_changes_between_members_as_percent_of_their_mean_size": 3.1}, "PBEsol against r²SCAN": {"on_each_member's_sign": {"agree": 3, "disagree": 0}, "on_each_pair's_order": {"agree": 2, "disagree": 0, "too_close_to_tell": 1}, "mean_difference": 0.00333, "mean_absolute_difference_as_percent_of_the_mean_size": 6.6, "mean_absolute_difference_in_changes_between_members_as_percent_of_their_mean_size": 6.7}}}, {"quantity": "shift from the substrate's own line, of a top atom of the substrate's cation, metal or semiconductor, in eV", "methods_and_checks": ["Plane-wave PAW DFT in VASP 6.6.1, as the difference of total energies with and without a core hole, corrected on a surface for the hole's periodic images. Each functional takes the same structure, which r²SCAN+rVV10 in our DFT code relaxed, mostly from a learned potential's proposal. Each element's binding energies are tied to one measured line, so the functionals' agreement on their size shows little, and it's their changes between members that test them. The runs have a frozen core, and on our test molecules r²SCAN's 2p shifts of Al, Si, P and S were on average 6 to 7% larger than all-electron PySCF's, by up to 0.6 eV, and some metals' were off by as large a share or more. A small shift whose initial- and final-state parts nearly cancel can be off by a larger one. A member with unlike atoms of an element gives the sort that its note names. Unless the quantity names an element, that atom can be of another element from one member to the next, as the one that binds comes first. Outside metals each face has its own zero, its vacuum level, so a change of binding energy between faces includes that of their potentials, and spectra wouldn't show it as it stands. Members can differ in their site and coverage, and their own records have the known errors."], "members": [{"member": "bare wurtzite ZnO(10-10)", "note": "2p3/2 of Zn bonded to 3 O", "r²SCAN": 0.82, "HSE06": 0.88, "PBEsol": 0.78}, {"member": "fluorinated wurtzite ZnO(10-10), with 11.9 F per nm²", "note": "2p3/2 of Zn bonded to 2 O and 2 F; its sort is unchecked against measurements", "r²SCAN": 0.27, "HSE06": 0.27, "PBEsol": 0.26}, {"member": "hydroxylated wurtzite ZnO(10-10), with 3.0 terminal OH, 3.0 bridging OH and 3.0 H₂O per nm²", "note": "2p3/2 of Zn bonded to 4 O; only the highest 8 of the 16 such atoms", "r²SCAN": 0.33, "HSE06": 0.34, "PBEsol": 0.33}], "agreement": {"margin": 0.1, "all methods": {"on_each_member's_sign": {"agree": 3, "disagree": 0}, "on_each_pair's_order": {"agree": 2, "disagree": 0, "too_close_to_tell": 1}}, "HSE06 against r²SCAN": {"on_each_member's_sign": {"agree": 3, "disagree": 0}, "on_each_pair's_order": {"agree": 2, "disagree": 0, "too_close_to_tell": 1}, "mean_difference": 0.0233, "mean_absolute_difference_as_percent_of_the_mean_size": 4.9, "mean_absolute_difference_in_changes_between_members_as_percent_of_their_mean_size": 10.9}, "PBEsol against r²SCAN": {"on_each_member's_sign": {"agree": 3, "disagree": 0}, "on_each_pair's_order": {"agree": 2, "disagree": 0, "too_close_to_tell": 1}, "mean_difference": -0.0167, "mean_absolute_difference_as_percent_of_the_mean_size": 3.5, "mean_absolute_difference_in_changes_between_members_as_percent_of_their_mean_size": 7.3}}}]}